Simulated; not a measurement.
{"series": "Core levels of the products of the adsorption of Hacac on monoclinic ZrO₂(-111)", "what_changes": "how the surface is ended", "about": "These values are gathered from the members' own records, and the series may have further members that aren't given here. A pair of members is compared in the methods that have both. The methods disagree on it if two put it in opposite orders, each by more than any stated margin, and it's otherwise too close to tell if one is within that margin. Signs are counted likewise. A percentage is null where the mean size is within the margin. Agreement between methods doesn't show that they're right.", "quantities": [{"quantity": "O 1s binding energy from the clean face's vacuum level, in eV", "methods_and_checks": ["Plane-wave PAW DFT in VASP 6.6.1, as the difference of total energies with and without a core hole, corrected on a surface for the hole's periodic images. Each functional takes the same structure, which r²SCAN+rVV10 in our DFT code relaxed, mostly from a learned potential's proposal. Each element's binding energies are tied to one measured line, so the functionals' agreement on their size shows little, and it's their changes between members that test them. The runs have a frozen core, and on our test molecules r²SCAN's 2p shifts of Al, Si, P and S were on average 6 to 7% larger than all-electron PySCF's, by up to 0.6 eV, and some metals' were off by as large a share or more. A small shift whose initial- and final-state parts nearly cancel can be off by a larger one. A member with unlike atoms of an element gives the sort that its note names. Unless the quantity names an element, that atom can be of another element from one member to the next, as the one that binds comes first. Outside metals each face has its own zero, its vacuum level, so a change of binding energy between faces includes that of their potentials, and spectra wouldn't show it as it stands. Members can differ in their site and coverage, and their own records have the known errors."], "members": [{"member": "bare monoclinic ZrO₂(-111)", "note": "1s of O in C5H7O2, bonded to C, and to Zr of the surface; its sort is unchecked against measurements", "r²SCAN": 536.57, "HSE06": 536.53, "PBEsol": 536.66}, {"member": "hydroxylated monoclinic ZrO₂(-111), with 4.5 bridging OH per nm²", "note": "1s of O in C5H7O2, bonded to C, and to 2 Zr of the surface; its sort is unchecked against measurements", "r²SCAN": 536.46, "HSE06": 536.41, "PBEsol": 536.52}], "agreement": {"margin": 0.1, "all methods": {"on_each_member's_sign": {"agree": 2, "disagree": 0}, "on_each_pair's_order": {"agree": 1, "disagree": 0}}, "HSE06 against r²SCAN": {"on_each_member's_sign": {"agree": 2, "disagree": 0}, "on_each_pair's_order": {"agree": 1, "disagree": 0}, "mean_difference": -0.045, "mean_absolute_difference_as_percent_of_the_mean_size": 0.0, "mean_absolute_difference_in_changes_between_members_as_percent_of_their_mean_size": 9.1}, "PBEsol against r²SCAN": {"on_each_member's_sign": {"agree": 2, "disagree": 0}, "on_each_pair's_order": {"agree": 1, "disagree": 0}, "mean_difference": 0.075, "mean_absolute_difference_as_percent_of_the_mean_size": 0.0, "mean_absolute_difference_in_changes_between_members_as_percent_of_their_mean_size": 27.3}}}, {"quantity": "shift from free Hacac's O bonded to C, in eV", "methods_and_checks": ["Plane-wave PAW DFT in VASP 6.6.1, as the difference of total energies with and without a core hole, corrected on a surface for the hole's periodic images. Each functional takes the same structure, which r²SCAN+rVV10 in our DFT code relaxed, mostly from a learned potential's proposal. Each element's binding energies are tied to one measured line, so the functionals' agreement on their size shows little, and it's their changes between members that test them. The runs have a frozen core, and on our test molecules r²SCAN's 2p shifts of Al, Si, P and S were on average 6 to 7% larger than all-electron PySCF's, by up to 0.6 eV, and some metals' were off by as large a share or more. A small shift whose initial- and final-state parts nearly cancel can be off by a larger one. A member with unlike atoms of an element gives the sort that its note names. Unless the quantity names an element, that atom can be of another element from one member to the next, as the one that binds comes first. Outside metals each face has its own zero, its vacuum level, so a change of binding energy between faces includes that of their potentials, and spectra wouldn't show it as it stands. Members can differ in their site and coverage, and their own records have the known errors."], "members": [{"member": "bare monoclinic ZrO₂(-111)", "note": "1s of O in C5H7O2, bonded to C, and to Zr of the surface; counted from free Hacac's O bonded to C; its sort is unchecked against measurements", "r²SCAN": -0.64, "HSE06": -0.66, "PBEsol": -0.67}, {"member": "hydroxylated monoclinic ZrO₂(-111), with 4.5 bridging OH per nm²", "note": "1s of O in C5H7O2, bonded to C, and to 2 Zr of the surface; counted from free Hacac's O bonded to C; its sort is unchecked against measurements", "r²SCAN": -0.76, "HSE06": -0.77, "PBEsol": -0.81}], "agreement": {"margin": 0.1, "all methods": {"on_each_member's_sign": {"agree": 2, "disagree": 0}, "on_each_pair's_order": {"agree": 1, "disagree": 0}}, "HSE06 against r²SCAN": {"on_each_member's_sign": {"agree": 2, "disagree": 0}, "on_each_pair's_order": {"agree": 1, "disagree": 0}, "mean_difference": -0.015, "mean_absolute_difference_as_percent_of_the_mean_size": 2.1, "mean_absolute_difference_in_changes_between_members_as_percent_of_their_mean_size": 8.3}, "PBEsol against r²SCAN": {"on_each_member's_sign": {"agree": 2, "disagree": 0}, "on_each_pair's_order": {"agree": 1, "disagree": 0}, "mean_difference": -0.04, "mean_absolute_difference_as_percent_of_the_mean_size": 5.7, "mean_absolute_difference_in_changes_between_members_as_percent_of_their_mean_size": 16.7}}}, {"quantity": "C 1s binding energy from the clean face's vacuum level, in eV", "methods_and_checks": ["Plane-wave PAW DFT in VASP 6.6.1, as the difference of total energies with and without a core hole, corrected on a surface for the hole's periodic images. Each functional takes the same structure, which r²SCAN+rVV10 in our DFT code relaxed, mostly from a learned potential's proposal. Each element's binding energies are tied to one measured line, so the functionals' agreement on their size shows little, and it's their changes between members that test them. The runs have a frozen core, and on our test molecules r²SCAN's 2p shifts of Al, Si, P and S were on average 6 to 7% larger than all-electron PySCF's, by up to 0.6 eV, and some metals' were off by as large a share or more. A small shift whose initial- and final-state parts nearly cancel can be off by a larger one. A member with unlike atoms of an element gives the sort that its note names. Unless the quantity names an element, that atom can be of another element from one member to the next, as the one that binds comes first. Outside metals each face has its own zero, its vacuum level, so a change of binding energy between faces includes that of their potentials, and spectra wouldn't show it as it stands. Members can differ in their site and coverage, and their own records have the known errors."], "members": [{"member": "bare monoclinic ZrO₂(-111)", "note": "1s of C in C5H7O2, bonded to O and 2 C; its sort is unchecked against measurements", "r²SCAN": 292.15, "HSE06": 292.35, "PBEsol": 292.1}, {"member": "hydroxylated monoclinic ZrO₂(-111), with 4.5 bridging OH per nm²", "note": "1s of C in C5H7O2, bonded to O and 2 C; its own record has a doubt; its sort is unchecked against measurements. Its energy was slow to settle, probably as electrons drifted into a level that the hole pulls down, so every functional's value may include some or all of that transfer.", "r²SCAN": 291.71, "HSE06": 291.95, "PBEsol": 291.64}], "agreement": {"margin": 0.1, "all methods": {"on_each_member's_sign": {"agree": 2, "disagree": 0}, "on_each_pair's_order": {"agree": 1, "disagree": 0}}, "HSE06 against r²SCAN": {"on_each_member's_sign": {"agree": 2, "disagree": 0}, "on_each_pair's_order": {"agree": 1, "disagree": 0}, "mean_difference": 0.22, "mean_absolute_difference_as_percent_of_the_mean_size": 0.1, "mean_absolute_difference_in_changes_between_members_as_percent_of_their_mean_size": 9.1}, "PBEsol against r²SCAN": {"on_each_member's_sign": {"agree": 2, "disagree": 0}, "on_each_pair's_order": {"agree": 1, "disagree": 0}, "mean_difference": -0.06, "mean_absolute_difference_as_percent_of_the_mean_size": 0.0, "mean_absolute_difference_in_changes_between_members_as_percent_of_their_mean_size": 4.5}}}, {"quantity": "shift from free Hacac's C bonded to O and 2 C, in eV", "methods_and_checks": ["Plane-wave PAW DFT in VASP 6.6.1, as the difference of total energies with and without a core hole, corrected on a surface for the hole's periodic images. Each functional takes the same structure, which r²SCAN+rVV10 in our DFT code relaxed, mostly from a learned potential's proposal. Each element's binding energies are tied to one measured line, so the functionals' agreement on their size shows little, and it's their changes between members that test them. The runs have a frozen core, and on our test molecules r²SCAN's 2p shifts of Al, Si, P and S were on average 6 to 7% larger than all-electron PySCF's, by up to 0.6 eV, and some metals' were off by as large a share or more. A small shift whose initial- and final-state parts nearly cancel can be off by a larger one. A member with unlike atoms of an element gives the sort that its note names. Unless the quantity names an element, that atom can be of another element from one member to the next, as the one that binds comes first. Outside metals each face has its own zero, its vacuum level, so a change of binding energy between faces includes that of their potentials, and spectra wouldn't show it as it stands. Members can differ in their site and coverage, and their own records have the known errors."], "members": [{"member": "bare monoclinic ZrO₂(-111)", "note": "1s of C in C5H7O2, bonded to O and 2 C; counted from free Hacac's C bonded to O and 2 C (the mean of 2 such atoms, at 292.87 eV in r²SCAN); its sort is unchecked against measurements", "r²SCAN": -0.72, "HSE06": -0.7, "PBEsol": -0.75}, {"member": "hydroxylated monoclinic ZrO₂(-111), with 4.5 bridging OH per nm²", "note": "1s of C in C5H7O2, bonded to O and 2 C; counted from free Hacac's C bonded to O and 2 C (the mean of 2 such atoms, at 292.87 eV in r²SCAN); its own record has a doubt; its sort is unchecked against measurements. Its energy was slow to settle, probably as electrons drifted into a level that the hole pulls down, so every functional's value may include some or all of that transfer.", "r²SCAN": -1.15, "HSE06": -1.09, "PBEsol": -1.22}], "agreement": {"margin": 0.1, "all methods": {"on_each_member's_sign": {"agree": 2, "disagree": 0}, "on_each_pair's_order": {"agree": 1, "disagree": 0}}, "HSE06 against r²SCAN": {"on_each_member's_sign": {"agree": 2, "disagree": 0}, "on_each_pair's_order": {"agree": 1, "disagree": 0}, "mean_difference": 0.04, "mean_absolute_difference_as_percent_of_the_mean_size": 4.3, "mean_absolute_difference_in_changes_between_members_as_percent_of_their_mean_size": 9.3}, "PBEsol against r²SCAN": {"on_each_member's_sign": {"agree": 2, "disagree": 0}, "on_each_pair's_order": {"agree": 1, "disagree": 0}, "mean_difference": -0.05, "mean_absolute_difference_as_percent_of_the_mean_size": 5.3, "mean_absolute_difference_in_changes_between_members_as_percent_of_their_mean_size": 9.3}}}, {"quantity": "shift from free Hacac's C bonded to 3 H and C, in eV", "methods_and_checks": ["Plane-wave PAW DFT in VASP 6.6.1, as the difference of total energies with and without a core hole, corrected on a surface for the hole's periodic images. Each functional takes the same structure, which r²SCAN+rVV10 in our DFT code relaxed, mostly from a learned potential's proposal. Each element's binding energies are tied to one measured line, so the functionals' agreement on their size shows little, and it's their changes between members that test them. The runs have a frozen core, and on our test molecules r²SCAN's 2p shifts of Al, Si, P and S were on average 6 to 7% larger than all-electron PySCF's, by up to 0.6 eV, and some metals' were off by as large a share or more. A small shift whose initial- and final-state parts nearly cancel can be off by a larger one. A member with unlike atoms of an element gives the sort that its note names. Unless the quantity names an element, that atom can be of another element from one member to the next, as the one that binds comes first. Outside metals each face has its own zero, its vacuum level, so a change of binding energy between faces includes that of their potentials, and spectra wouldn't show it as it stands. Members can differ in their site and coverage, and their own records have the known errors."], "members": [{"member": "bare monoclinic ZrO₂(-111)", "note": "1s of C in C5H7O2, bonded to 3 H and C; counted from free Hacac's C bonded to 3 H and C (the mean of 2 such atoms, at 291.05 eV in r²SCAN, which lie from 290.88 to 291.21); its sort is unchecked against measurements", "r²SCAN": -0.92, "HSE06": -0.91, "PBEsol": -0.94}, {"member": "hydroxylated monoclinic ZrO₂(-111), with 4.5 bridging OH per nm²", "note": "1s of C in C5H7O2, bonded to 3 H and C; counted from free Hacac's C bonded to 3 H and C (the mean of 2 such atoms, at 291.05 eV in r²SCAN, which lie from 290.88 to 291.21); its sort is unchecked against measurements", "r²SCAN": -1.2, "HSE06": -1.18, "PBEsol": -1.26}], "agreement": {"margin": 0.1, "all methods": {"on_each_member's_sign": {"agree": 2, "disagree": 0}, "on_each_pair's_order": {"agree": 1, "disagree": 0}}, "HSE06 against r²SCAN": {"on_each_member's_sign": {"agree": 2, "disagree": 0}, "on_each_pair's_order": {"agree": 1, "disagree": 0}, "mean_difference": 0.015, "mean_absolute_difference_as_percent_of_the_mean_size": 1.4, "mean_absolute_difference_in_changes_between_members_as_percent_of_their_mean_size": 3.6}, "PBEsol against r²SCAN": {"on_each_member's_sign": {"agree": 2, "disagree": 0}, "on_each_pair's_order": {"agree": 1, "disagree": 0}, "mean_difference": -0.04, "mean_absolute_difference_as_percent_of_the_mean_size": 3.8, "mean_absolute_difference_in_changes_between_members_as_percent_of_their_mean_size": 14.3}}}, {"quantity": "shift from free Hacac's C bonded to H and 2 C, in eV", "methods_and_checks": ["Plane-wave PAW DFT in VASP 6.6.1, as the difference of total energies with and without a core hole, corrected on a surface for the hole's periodic images. Each functional takes the same structure, which r²SCAN+rVV10 in our DFT code relaxed, mostly from a learned potential's proposal. Each element's binding energies are tied to one measured line, so the functionals' agreement on their size shows little, and it's their changes between members that test them. The runs have a frozen core, and on our test molecules r²SCAN's 2p shifts of Al, Si, P and S were on average 6 to 7% larger than all-electron PySCF's, by up to 0.6 eV, and some metals' were off by as large a share or more. A small shift whose initial- and final-state parts nearly cancel can be off by a larger one. A member with unlike atoms of an element gives the sort that its note names. Unless the quantity names an element, that atom can be of another element from one member to the next, as the one that binds comes first. Outside metals each face has its own zero, its vacuum level, so a change of binding energy between faces includes that of their potentials, and spectra wouldn't show it as it stands. Members can differ in their site and coverage, and their own records have the known errors."], "members": [{"member": "bare monoclinic ZrO₂(-111)", "note": "1s of C in C5H7O2, bonded to H and 2 C; counted from free Hacac's C bonded to H and 2 C; its sort is unchecked against measurements", "r²SCAN": -0.76, "HSE06": -0.77, "PBEsol": -0.78}, {"member": "hydroxylated monoclinic ZrO₂(-111), with 4.5 bridging OH per nm²", "note": "1s of C in C5H7O2, bonded to H and 2 C; counted from free Hacac's C bonded to H and 2 C; its sort is unchecked against measurements", "r²SCAN": -1.14, "HSE06": -1.13, "PBEsol": -1.18}], "agreement": {"margin": 0.1, "all methods": {"on_each_member's_sign": {"agree": 2, "disagree": 0}, "on_each_pair's_order": {"agree": 1, "disagree": 0}}, "HSE06 against r²SCAN": {"on_each_member's_sign": {"agree": 2, "disagree": 0}, "on_each_pair's_order": {"agree": 1, "disagree": 0}, "mean_difference": 0.0, "mean_absolute_difference_as_percent_of_the_mean_size": 1.1, "mean_absolute_difference_in_changes_between_members_as_percent_of_their_mean_size": 5.3}, "PBEsol against r²SCAN": {"on_each_member's_sign": {"agree": 2, "disagree": 0}, "on_each_pair's_order": {"agree": 1, "disagree": 0}, "mean_difference": -0.03, "mean_absolute_difference_as_percent_of_the_mean_size": 3.2, "mean_absolute_difference_in_changes_between_members_as_percent_of_their_mean_size": 5.3}}}, {"quantity": "shift from the substrate's own line, of a surface atom that the species has changed, in eV", "methods_and_checks": ["Plane-wave PAW DFT in VASP 6.6.1, as the difference of total energies with and without a core hole, corrected on a surface for the hole's periodic images. Each functional takes the same structure, which r²SCAN+rVV10 in our DFT code relaxed, mostly from a learned potential's proposal. Each element's binding energies are tied to one measured line, so the functionals' agreement on their size shows little, and it's their changes between members that test them. The runs have a frozen core, and on our test molecules r²SCAN's 2p shifts of Al, Si, P and S were on average 6 to 7% larger than all-electron PySCF's, by up to 0.6 eV, and some metals' were off by as large a share or more. A small shift whose initial- and final-state parts nearly cancel can be off by a larger one. A member with unlike atoms of an element gives the sort that its note names. Unless the quantity names an element, that atom can be of another element from one member to the next, as the one that binds comes first. Outside metals each face has its own zero, its vacuum level, so a change of binding energy between faces includes that of their potentials, and spectra wouldn't show it as it stands. Members can differ in their site and coverage, and their own records have the known errors."], "members": [{"member": "bare monoclinic ZrO₂(-111)", "note": "3d5/2 of surface Zr bonded to 6 O, and to O of the species; its sort is unchecked against measurements", "r²SCAN": 0.09, "HSE06": 0.11, "PBEsol": 0.07}, {"member": "hydroxylated monoclinic ZrO₂(-111), with 4.5 bridging OH per nm²", "note": "3d5/2 of surface Zr bonded to 6 O, and to 2 O of the species; its sort is unchecked against measurements", "r²SCAN": 0.45, "HSE06": 0.5, "PBEsol": 0.42}], "agreement": {"margin": 0.1, "all methods": {"on_each_member's_sign": {"agree": 1, "disagree": 0, "too_close_to_tell": 1}, "on_each_pair's_order": {"agree": 1, "disagree": 0}}, "HSE06 against r²SCAN": {"on_each_member's_sign": {"agree": 1, "disagree": 0, "too_close_to_tell": 1}, "on_each_pair's_order": {"agree": 1, "disagree": 0}, "mean_difference": 0.035, "mean_absolute_difference_as_percent_of_the_mean_size": 13.0, "mean_absolute_difference_in_changes_between_members_as_percent_of_their_mean_size": 8.3}, "PBEsol against r²SCAN": {"on_each_member's_sign": {"agree": 1, "disagree": 0, "too_close_to_tell": 1}, "on_each_pair's_order": {"agree": 1, "disagree": 0}, "mean_difference": -0.025, "mean_absolute_difference_as_percent_of_the_mean_size": 9.3, "mean_absolute_difference_in_changes_between_members_as_percent_of_their_mean_size": 2.8}}}]}